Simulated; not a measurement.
{"case": "Cu as an interstitial at the interface of Si₀.₅Ge₀.₅ on Si(001)", "method": "The results below are calculated by density functional theory, and not measured. Each follows the name of its functional. The learned potential PET-MAD relaxed 164 starting structures. From its lowest, the roomiest holes, forms found in other regions and displacements of the best, r²SCAN in our DFT code (PAW, 500 eV, Gaussian smearing of 0.1 eV) relaxed 49 to 0.02 eV/Å on a shifted 3×3 k-mesh, and gave the listed sites' values on 7×7. The cell keeps the clean superlattice's size. HSE06, also in our DFT code, ran on the whole cell at r²SCAN's structures. Its value is its difference from r²SCAN on 3×3, added to r²SCAN's. Taking that on 2×2 instead moves the energies and shifts that are given by up to 0.01 eV. Band edges are the bulk crystal's in the same functional, placed in the cell by the potential at its atoms. For the lower density, only each region's lowest site, and any undistorted rival of a distorted one, were relaxed again by r²SCAN in a wider cell, with spin where they had it and values on 4×4. The meshes leave a change of under about 0.03 eV between the densities unresolved. A site has spin only where a moment is given. Nothing has spin–orbit coupling.", "check_against_measurements": "Eight partition energies, of B, P and As between Si or Ge and SiGe and of Be and Zn at junctions on GaAs and InP, were compared with values worked out from measured concentrations, after scaling to the measured alloy where that differed. r²SCAN had the preferred side right in all eight and missed them by 0.05 eV (root mean square), and HSE06 by 0.07 eV, against 0.12 eV for guessing no preference. Arsenic was tested only against Ge, and the values on Si are means over two ordered alloys, of which that with 25% Ge gave P no preference. No measurement tested the segregation energies to the interface itself, the shifts, the offsets, any interstitial, any other dopant or host, or any other sort of junction.", "numerical_checks": "In 13 cases at such junctions, r²SCAN single points in VASP came within 0.02 eV of our DFT code's for one segregation energy each and any shift, and a finer k-mesh moved those by up to 0.02 eV. A longer search found no lower site for that energy. In eight more, with Li, Na, Cu, Br, Tl, Pb, Sc and Cd, r²SCAN in VASP came within 0.03 eV.", "limits": "This is one ordered interface at 0 K, with one dopant atom in each cell. It has no steps, dislocations, vacancies, clusters or second phases, which can dominate a real sample, and nothing tests whether so much of the dopant would dissolve.", "interface": "Calculated figures here are r²SCAN's, unless another method is named. The cell is a coherent (001) superlattice of 27 Å of Si and 28 Å of Si₀.₅Ge₀.₅, in the diamond structure, at r²SCAN's lattice constant of Si (a = 5.444 Å). The Si₀.₅Ge₀.₅ is compressed by 1.9% in the plane. The Si₀.₅Ge₀.₅ is an ordered stand-in for the random alloy, in which every atom has two Ge and two Si neighbours. The atoms and the period were relaxed in r²SCAN from the ideal lattice's sites. No intermixed or stepped interface was tried, and there are no dislocations.", "definitions": "The segregation energy is that of the cell with Cu on the lowest site found at the interface, less that with it on the lowest found in one side's interior, both as an interstitial. It is negative where the dopant prefers the interface, which reaches from about 2.7 Å under the boundary to 2.8 Å over it. The boundary is the height at which Si, below, meets Si₀.₅Ge₀.₅. The energies in sites count from that lowest site at the interface. Every cell is neutral and has one dopant, so in an interior too the dopants form a sheet. Its carriers can pass to the other side, 1 to 2 nm away, so that reference isn't a bulk crystal's at a set Fermi level. The shift is the rise that the dopant gives to the bands of Si₀.₅Ge₀.₅ against those of Si, from the electrostatic potential at each side's deep atoms, followed along its slope to the boundary. Only one of the cell's two interfaces is doped. An offset is the edge of Si₀.₅Ge₀.₅ less that of Si. Cu was also tried in place of Ge or Si, with DFT only where the potential put that near the lowest. Sites that replace different atoms are compared at the chemical potentials that the crystals Si and SiGe set.", "warnings": ["The alloy is one ordered arrangement. In r²SCAN two such alloys on Si departed from a steady trend with Ge by about 0.1 eV in the conduction offset and 0.06 eV in donors' energies, so smaller values needn't have a random alloy's sign.", "Some of these results are doubtful; see the notes after them."], "dopant_density_in_1e14_per_cm2": 1.69, "segregation_energy_eV": {"from the interior of Si": {"r2SCAN": -0.01, "HSE06": -0.01}, "from the interior of Si₀.₅Ge₀.₅": {"r2SCAN": -0.28, "HSE06": -0.21}}, "band_offset_shift_eV": {"r2SCAN": null, "HSE06": null}, "lowest_site_at_the_interface": {"relaxed_in": "r2SCAN", "place": "the interface", "sort": "as an interstitial", "height_over_the_boundary_A": -2.1, "neighbours": "9 Si at 2.38 to 2.77 Å"}, "partition_energy_eV": {"inside Si₀.₅Ge₀.₅ less inside Si": {"r2SCAN": 0.27, "HSE06": 0.2}}, "band_offsets_eV": {"r2SCAN": {"clean": {"valence": 0.33, "conduction": 0.1}}, "HSE06": {"clean": {"valence": 0.38, "conduction": 0.08}}}, "at_a_lower_density_in_r2SCAN": {"dopant_density_in_1e14_per_cm2": 0.84, "segregation_energy_eV": {"from the interior of Si": 0.0, "from the interior of Si₀.₅Ge₀.₅": -0.26}, "band_offset_shift_eV": null, "neighbours_at_the_interface": "10 Si at 2.39 to 2.86 Å"}, "over_all_sorts_of_site_in_r2SCAN": {"lowest_sort": {"at the interface": "as an interstitial", "inside Si": "as an interstitial", "inside Si₀.₅Ge₀.₅": "in place of Si"}, "segregation_energy_eV": {"from the interior of Si": -0.01, "from the interior of Si₀.₅Ge₀.₅": 0.01}, "band_offset_shift_eV": null}, "sites": [{"relaxed_in": "r2SCAN", "place": "the interior of Si", "sort": "as an interstitial", "height_over_the_boundary_A": -12.9, "neighbours": "10 Si at 2.41 to 2.75 Å", "counts_as_the_interface": false, "energy_eV": {"r2SCAN": 0.01}}, {"relaxed_in": "r2SCAN", "place": "the interior of Si", "sort": "as an interstitial", "height_over_the_boundary_A": -11.6, "neighbours": "10 Si at 2.41 to 2.76 Å", "counts_as_the_interface": false, "energy_eV": {"r2SCAN": 0.01, "HSE06": 0.01}}, {"relaxed_in": "r2SCAN", "place": "the interface", "sort": "as an interstitial", "height_over_the_boundary_A": -3.4, "neighbours": "10 Si at 2.40 to 2.77 Å", "counts_as_the_interface": true, "energy_eV": {"r2SCAN": 0.04, "HSE06": 0.03}, "band_offset_shift_eV": {"r2SCAN": null, "HSE06": null}}, {"relaxed_in": "r2SCAN", "place": "the interface", "sort": "as an interstitial", "height_over_the_boundary_A": -2.1, "neighbours": "9 Si at 2.38 to 2.77 Å", "counts_as_the_interface": true, "energy_eV": {"r2SCAN": 0.0, "HSE06": 0.0}, "band_offset_shift_eV": {"r2SCAN": null, "HSE06": null}}, {"relaxed_in": "r2SCAN", "place": "the interface", "sort": "as an interstitial", "height_over_the_boundary_A": -2.1, "neighbours": "9 Si at 2.40 to 2.76 Å and 1 Ge at 2.81 Å", "counts_as_the_interface": true, "energy_eV": {"r2SCAN": 0.06}, "band_offset_shift_eV": {"r2SCAN": null}}, {"relaxed_in": "r2SCAN", "place": "the interface", "sort": "as an interstitial", "height_over_the_boundary_A": -0.9, "neighbours": "6 Si at 2.35 to 2.58 Å and 1 Ge at 2.64 Å", "counts_as_the_interface": true, "energy_eV": {"r2SCAN": 0.1}, "band_offset_shift_eV": {"r2SCAN": null}}, {"relaxed_in": "r2SCAN", "place": "the second atomic layer of Si₀.₅Ge₀.₅", "sort": "in place of Si", "height_over_the_boundary_A": 2.1, "neighbours": "2 Si at 2.31 Å and 2 Ge at 2.38 Å", "replaces_atom": 87, "counts_as_the_interface": true, "energy_eV": {"r2SCAN": 0.07}, "band_offset_shift_eV": {"r2SCAN": null}}, {"relaxed_in": "r2SCAN", "place": "the interior of Si₀.₅Ge₀.₅", "sort": "as an interstitial", "height_over_the_boundary_A": 13.3, "neighbours": "4 Si at 2.37 to 2.82 Å and 4 Ge at 2.49 to 2.77 Å", "counts_as_the_interface": false, "energy_eV": {"r2SCAN": 0.28, "HSE06": 0.21}}, {"relaxed_in": "r2SCAN", "place": "the interior of Si₀.₅Ge₀.₅", "sort": "in place of Si", "height_over_the_boundary_A": 13.4, "neighbours": "2 Si at 2.31 Å and 2 Ge at 2.37 to 2.38 Å", "replaces_atom": 119, "counts_as_the_interface": false, "energy_eV": {"r2SCAN": -0.01}}, {"relaxed_in": "r2SCAN", "place": "the interior of Si₀.₅Ge₀.₅", "sort": "as an interstitial", "height_over_the_boundary_A": 14.7, "neighbours": "5 Si at 2.37 to 2.84 Å and 4 Ge at 2.49 to 2.78 Å", "counts_as_the_interface": false, "energy_eV": {"r2SCAN": 0.28}}], "change_in_an_electrons_potential_energy": {"about": "In r²SCAN, with the dopant on that lowest site: the median over the other atoms in slices of 4 Å, against the deep atoms of Si.", "height_over_the_boundary_A": [-26, -22, -18, -14, -10, -6, -2, 2, 6, 11, 14, 18, 22, 26], "eV": [0.03, 0.03, 0.03, 0.01, -0.02, -0.09, -0.23, -0.08, -0.03, -0.01, 0.0, 0.01, 0.02, 0.03]}, "why_null": ["For r²SCAN's shift, HSE06's shift, the lower density's shift, the shift over all sorts of site and a shift in sites: the doped cell has a partly filled band or bent bands, so that the shift depends on where it's read."], "structures": {"about": "Cartesian positions in Å, both relaxed in r²SCAN. The doped one has the lowest site at the interface, and began from PET-MAD's relaxed structure. Atoms count from 1.", "cell": [[7.6995, 0.0, 0.0], [0.0, 7.6995, 0.0], [0.0, 0.0, 55.3415]], "boundary_z": 27.25, "clean": ["Si 0.008 -0.029 0.707", "Si 3.858 3.821 0.707", "Si 3.843 0.025 0.694", "Si -0.007 3.874 0.694", "Si 1.928 0.006 2.065", "Si 5.778 3.856 2.066", "Si 5.772 -0.008 2.053", "Si 1.922 3.841 2.052", "Si 1.918 1.927 3.427", "Si 5.767 5.777 3.427", "Si 1.932 5.771 3.414", "Si 5.782 1.921 3.414", "Si 3.852 1.925 4.776", "Si 0.003 5.775 4.775", "Si 3.846 5.772 4.788", "Si -0.003 1.922 4.788", "Si 0.001 -0.004 6.144", "Si 3.850 3.846 6.144", "Si 3.849 0.001 6.142", "Si -0.001 3.851 6.142", "Si 1.925 0.000 7.505", "Si 5.775 3.850 7.505", "Si 5.774 -0.003 7.503", "Si 1.924 3.847 7.503", "Si 1.923 1.924 8.866", "Si 5.773 5.774 8.866", "Si 1.926 5.773 8.864", "Si 5.775 1.923 8.864", "Si 3.850 1.924 10.226", "Si 0.000 5.773 10.226", "Si 3.849 5.773 10.227", "Si -0.001 1.924 10.227", "Si -0.001 -0.002 11.588", "Si 3.850 3.848 11.588", "Si 3.849 -0.001 11.588", "Si 0.000 3.849 11.588", "Si 1.924 -0.001 12.949", "Si 5.774 3.849 12.949", "Si 5.774 -0.001 12.949", "Si 1.925 3.848 12.949", "Si 1.925 1.923 14.311", "Si 5.774 5.773 14.311", "Si 1.924 5.774 14.310", "Si 5.774 1.924 14.310", "Si 3.849 1.923 15.672", "Si 0.000 5.773 15.672", "Si 3.849 5.774 15.672", "Si 0.000 1.924 15.672", "Si -0.001 -0.001 17.032", "Si 3.849 3.849 17.032", "Si 3.850 -0.002 17.034", "Si 0.000 3.848 17.034", "Si 1.923 -0.001 18.394", "Si 5.773 3.849 18.393", "Si 5.775 0.000 18.395", "Si 1.925 3.849 18.395", "Si 1.925 1.923 19.755", "Si 5.775 5.773 19.755", "Si 1.924 5.775 19.757", "Si 5.774 1.925 19.757", "Si 3.849 1.922 21.118", "Si -0.001 5.772 21.118", "Si 3.851 5.778 21.116", "Si 0.001 1.928 21.116", "Si -0.003 0.002 22.472", "Si 3.847 3.852 22.472", "Si 3.852 -0.001 22.485", "Si 0.003 3.849 22.485", "Si 1.917 -0.001 23.833", "Si 5.768 3.848 23.833", "Si 5.782 0.004 23.846", "Si 1.932 3.854 23.846", "Si 1.929 1.919 25.195", "Si 5.779 5.769 25.195", "Si 1.922 5.784 25.208", "Si 5.772 1.934 25.208", "Si 3.844 1.901 26.567", "Si -0.007 5.751 26.567", "Si 3.858 5.804 26.553", "Si 0.008 1.955 26.553", "Ge -0.032 0.011 27.934", "Ge 3.818 3.860 27.934", "Si 3.875 -0.005 27.949", "Si 0.025 3.845 27.950", "Ge 1.940 -0.030 29.343", "Ge 5.789 3.819 29.343", "Si 5.756 0.026 29.358", "Si 1.906 3.877 29.358", "Ge 1.954 1.942 30.748", "Ge 5.804 5.792 30.748", "Si 1.897 5.758 30.763", "Si 5.746 1.907 30.763", "Si 3.866 1.905 32.169", "Si 0.016 5.754 32.169", "Ge 3.832 5.799 32.154", "Ge -0.018 1.949 32.154", "Ge -0.024 -0.017 33.567", "Ge 3.826 3.833 33.566", "Si 3.870 0.018 33.569", "Si 0.020 3.867 33.569", "Ge 1.945 -0.023 34.973", "Ge 5.794 3.827 34.972", "Si 5.754 0.022 34.976", "Si 1.905 3.871 34.975", "Ge 1.948 1.946 36.379", "Ge 5.797 5.796 36.379", "Si 1.903 5.756 36.381", "Si 5.753 1.907 36.381", "Si 3.869 1.906 37.788", "Si 0.018 5.756 37.787", "Ge 3.828 5.797 37.785", "Ge -0.021 1.948 37.785", "Ge -0.023 -0.020 39.192", "Ge 3.827 3.830 39.192", "Si 3.869 0.020 39.192", "Si 0.019 3.870 39.192", "Ge 1.945 -0.021 40.598", "Ge 5.796 3.829 40.598", "Si 5.754 0.021 40.598", "Si 1.904 3.871 40.598", "Ge 1.945 1.948 42.004", "Ge 5.796 5.797 42.004", "Si 1.904 5.756 42.004", "Si 5.754 1.906 42.004", "Si 3.869 1.907 43.410", "Si 0.019 5.756 43.410", "Ge 3.827 5.797 43.410", "Ge -0.023 1.947 43.411", "Ge -0.022 -0.021 44.818", "Ge 3.828 3.829 44.817", "Si 3.868 0.021 44.815", "Si 0.018 3.871 44.815", "Ge 1.948 -0.020 46.224", "Ge 5.796 3.830 46.224", "Si 5.752 0.021 46.221", "Si 1.903 3.870 46.221", "Ge 1.945 1.949 47.629", "Ge 5.793 5.799 47.630", "Si 1.904 5.755 47.627", "Si 5.754 1.905 47.627", "Si 3.870 1.909 49.033", "Si 0.019 5.759 49.032", "Ge 3.825 5.792 49.036", "Ge -0.024 1.943 49.036", "Ge -0.018 -0.023 50.448", "Ge 3.832 3.826 50.448", "Si 3.865 0.022 50.433", "Si 0.016 3.872 50.433", "Ge 1.954 -0.016 51.854", "Ge 5.804 3.833 51.854", "Si 5.746 0.018 51.839", "Si 1.897 3.869 51.839", "Ge 1.939 1.957 53.259", "Ge 5.790 5.806 53.259", "Si 1.906 5.749 53.245", "Si 5.756 1.899 53.244", "Si 3.875 1.930 54.652", "Si 0.025 5.780 54.653", "Ge 3.818 5.765 54.668", "Ge -0.032 1.915 54.668"], "doped": ["Si -0.007 0.022 0.669", "Si 3.842 3.871 0.669", "Si 3.827 0.075 0.656", "Si -0.022 3.925 0.656", "Si 1.913 0.057 2.026", "Si 5.763 3.907 2.026", "Si 5.757 0.042 2.012", "Si 1.907 3.892 2.012", "Si 1.902 1.977 3.385", "Si 5.752 5.827 3.385", "Si 1.916 5.821 3.372", "Si 5.766 1.971 3.372", "Si 3.837 1.975 4.731", "Si -0.013 5.825 4.732", "Si 3.831 5.823 4.744", "Si -0.019 1.973 4.745", "Si -0.014 0.047 6.099", "Si 3.835 3.896 6.098", "Si 3.833 0.052 6.096", "Si -0.017 3.902 6.096", "Si 1.910 0.051 7.458", "Si 5.759 3.900 7.457", "Si 5.758 0.048 7.456", "Si 1.909 3.898 7.455", "Si 1.908 1.975 8.817", "Si 5.757 5.824 8.817", "Si 1.911 5.823 8.815", "Si 5.760 1.974 8.815", "Si 3.834 1.975 10.175", "Si -0.015 5.823 10.173", "Si 3.834 5.823 10.177", "Si -0.016 1.975 10.175", "Si -0.016 0.049 11.532", "Si 3.834 3.898 11.536", "Si 3.834 0.049 11.535", "Si -0.016 3.899 11.534", "Si 1.907 0.049 12.892", "Si 5.760 3.899 12.895", "Si 5.760 0.049 12.892", "Si 1.908 3.898 12.895", "Si 1.907 1.972 14.253", "Si 5.761 5.825 14.253", "Si 1.907 5.825 14.253", "Si 5.761 1.972 14.253", "Si 3.834 1.970 15.609", "Si -0.016 5.824 15.616", "Si 3.834 5.826 15.608", "Si -0.016 1.973 15.616", "Si -0.016 0.048 16.977", "Si 3.833 3.899 16.959", "Si 3.834 0.048 16.972", "Si -0.016 3.898 16.975", "Si 1.912 0.048 18.335", "Si 5.750 3.898 18.325", "Si 5.757 0.049 18.337", "Si 1.917 3.899 18.327", "Si 1.919 1.977 19.689", "Si 5.750 5.817 19.689", "Si 1.918 5.819 19.692", "Si 5.749 1.979 19.690", "Si 3.833 1.979 21.065", "Si -0.017 5.793 21.028", "Si 3.835 5.816 21.064", "Si -0.015 2.005 21.025", "Si -0.023 0.050 22.323", "Si 3.833 3.899 22.430", "Si 3.835 0.047 22.422", "Si -0.012 3.897 22.431", "Si 1.837 0.045 23.749", "Si 5.759 3.895 23.787", "Si 5.825 0.051 23.768", "Si 1.912 3.901 23.799", "Si 1.897 1.973 25.155", "Si 5.781 5.808 25.156", "Si 1.892 5.824 25.168", "Si 5.774 1.989 25.171", "Si 3.830 1.972 26.560", "Si -0.020 5.794 26.544", "Si 3.846 5.831 26.543", "Si -0.005 2.004 26.533", "Ge -0.045 0.056 27.912", "Ge 3.803 3.911 27.967", "Si 3.861 0.043 27.941", "Si 0.011 3.892 27.930", "Ge 1.921 0.019 29.330", "Ge 5.796 3.869 29.346", "Si 5.747 0.075 29.343", "Si 1.870 3.926 29.361", "Ge 1.936 1.987 30.738", "Ge 5.791 5.846 30.738", "Si 1.878 5.810 30.752", "Si 5.736 1.951 30.750", "Si 3.852 1.951 32.152", "Si 0.001 5.807 32.159", "Ge 3.815 5.848 32.138", "Ge -0.034 1.995 32.145", "Ge -0.040 0.032 33.559", "Ge 3.811 3.880 33.549", "Si 3.855 0.066 33.554", "Si 0.005 3.917 33.555", "Ge 1.931 0.027 34.959", "Ge 5.779 3.876 34.956", "Si 5.737 0.070 34.961", "Si 1.890 3.920 34.958", "Ge 1.933 1.996 36.362", "Ge 5.780 5.844 36.362", "Si 1.889 5.804 36.363", "Si 5.736 1.956 36.364", "Si 3.853 1.955 37.770", "Si 0.003 5.804 37.767", "Ge 3.812 5.845 37.768", "Ge -0.038 1.996 37.765", "Ge -0.038 0.028 39.171", "Ge 3.812 3.878 39.174", "Si 3.853 0.069 39.172", "Si 0.004 3.919 39.171", "Ge 1.930 0.028 40.576", "Ge 5.781 3.878 40.577", "Si 5.739 0.070 40.576", "Si 1.888 3.919 40.577", "Ge 1.930 1.996 41.981", "Ge 5.780 5.846 41.981", "Si 1.888 5.805 41.981", "Si 5.739 1.954 41.981", "Si 3.853 1.955 43.385", "Si 0.004 5.805 43.386", "Ge 3.811 5.845 43.386", "Ge -0.038 1.996 43.386", "Ge -0.037 0.028 44.792", "Ge 3.813 3.878 44.791", "Si 3.853 0.070 44.789", "Si 0.003 3.920 44.789", "Ge 1.932 0.029 46.196", "Ge 5.781 3.879 46.196", "Si 5.737 0.070 46.194", "Si 1.887 3.919 46.194", "Ge 1.929 1.998 47.601", "Ge 5.779 5.848 47.601", "Si 1.889 5.804 47.598", "Si 5.739 1.954 47.598", "Si 3.854 1.959 49.003", "Si 0.005 5.808 49.002", "Ge 3.810 5.842 49.006", "Ge -0.040 1.992 49.006", "Ge -0.034 0.027 50.416", "Ge 3.816 3.876 50.416", "Si 3.850 0.071 50.401", "Si 0.000 3.921 50.401", "Ge 1.939 0.034 51.821", "Ge 5.789 3.883 51.821", "Si 5.731 0.068 51.806", "Si 1.881 3.918 51.806", "Ge 1.925 2.006 53.224", "Ge 5.774 5.856 53.224", "Si 1.891 5.798 53.210", "Si 5.741 1.949 53.210", "Si 3.860 1.981 54.616", "Si 0.010 5.831 54.616", "Ge 3.803 5.815 54.631", "Ge -0.047 1.965 54.631", "Cu 3.822 0.061 25.063"]}, "notes_on_the_results": {"warnings": ["Inside Si₀.₅Ge₀.₅, r²SCAN puts Cu 0.29 eV lower in place of Si, so the main value from there isn't counted from its lowest site."]}, "run_times": ["r²SCAN relaxation in our DFT code, 54 runs (160 to 321 atoms): 76 to 792 s each on 16 vCPUs (AMD EPYC, Intel Xeon).", "search of the dopant's sites with the learned potential PET-MAD (160 atoms): 458 s on 16 vCPUs (AMD EPYC).", "r²SCAN single point in our DFT code, 32 runs (2 to 161 atoms): 4 to 459 s each on 16 vCPUs (AMD EPYC, Intel Xeon).", "HSE06 single point in our DFT code, 5 runs (160 to 161 atoms): 185 to 275 s each on 32 vCPUs (AMD EPYC).", "HSE06 single point in our DFT code, 5 runs (160 to 161 atoms): 114 to 239 s each on 16 vCPUs (AMD EPYC).", "r²SCAN single point in our DFT code, 4 runs (320 to 321 atoms): 284 to 542 s each on 32 vCPUs (AMD EPYC).", "r²SCAN band edges of a bulk crystal in our DFT code, 4 runs (2 to 8 atoms): 4 to 14 s each on 16 vCPUs (AMD EPYC).", "HSE06 band edges of a bulk crystal in our DFT code, 2 runs (2 to 8 atoms): 6 to 22 s each on 16 vCPUs (AMD EPYC)."]}